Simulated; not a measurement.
{"formula": "AgTaP2O6(P2O7)", "space_group": "P2_12_12_1", "property": "Raman spectrum", "method": {"name": "harmonic modes at Γ, from force constants, Born charges and Raman tensors by perturbation theory in r²SCAN, with Placzek's formula for a powder's areas at 532 nm and 300 K, off resonance", "program": "The DFT code, with our own scripts for the modes, their symmetries and their areas", "known_error": "In our tests on 40 insulators, half of 110 measured Raman lines were met within 1.4%, and nine in ten within 7%; the line of largest area was the one that is measured strongest in 8 of 10 crystals (whose spectra we took from memory), and no efficiency was set against a measured one."}, "notes": ["Strongest means of largest area. Widths aren't calculated, and a narrow line may stand taller.", "Only a few kinds of bond are examined in naming a mode's motion, so it may also stretch others.", "Polar modes are given at their transverse frequencies, with only the Raman area that is scattered within about 15 cm⁻¹ of those. Their longitudinal and oblique waves scatter at other frequencies, and are left out of the lines, the total and the shares.", "Stability away from Γ wasn't calculated.", "The values leave out spin–orbit coupling.", "The remaining notes are on the crystal's structure and ground state.", "r²SCAN puts Cu's and Ag's filled d levels too high, so such a compound's gap is typically 0.8 to 1.5 eV too narrow, and can close.", "With spin–orbit coupling a gap in r²SCAN is usually too narrow, so it needn't be nearer the real one than the gap without."], "caution": "Some of these results are doubtful; see the notes after them.", "values": {"lines_allowed_by_symmetry": 225, "strongest_line_cm-1": 1336, "strongest_line_percent_of_area": 40, "strongest_line_efficiency_1e-9_per_cm_per_sr": 370, "total_efficiency_1e-9_per_cm_per_sr": 940, "lines": [{"frequency_cm-1": 22, "symmetry": "A", "area_percent_of_strongest": null, "kinetic_energy_and_motion": "O 37%, Ta 29%, Ag 21%"}, {"frequency_cm-1": 28, "symmetry": "B3", "area_percent_of_strongest": null, "kinetic_energy_and_motion": "O 57%, Ta 18%"}, {"frequency_cm-1": 34, "symmetry": "B1", "area_percent_of_strongest": null, "kinetic_energy_and_motion": "O 42%, Ag 31%"}, {"frequency_cm-1": 35, "symmetry": "A", "area_percent_of_strongest": null, "kinetic_energy_and_motion": "Ag 56%, O 19%, Ta 17%"}, {"frequency_cm-1": 36, "symmetry": "B2", "area_percent_of_strongest": null, "kinetic_energy_and_motion": "O 50%, Ag 24%, Ta 20%"}, {"frequency_cm-1": 43, "symmetry": "B3", "area_percent_of_strongest": null, "kinetic_energy_and_motion": "Ag 57%, O 26%"}, {"frequency_cm-1": 43, "symmetry": "B2", "area_percent_of_strongest": null, "kinetic_energy_and_motion": "O 46%, Ta 33%"}, {"frequency_cm-1": 48, "symmetry": "A", "area_percent_of_strongest": null, "kinetic_energy_and_motion": "Ag 40%, O 35%, P 15%"}, {"frequency_cm-1": 48, "symmetry": "B1", "area_percent_of_strongest": null, "kinetic_energy_and_motion": "O 39%, P 21%, Ta 20%"}, {"frequency_cm-1": 53, "symmetry": "B3", "area_percent_of_strongest": "<1", "kinetic_energy_and_motion": "Ag 47%, O 38%"}, {"frequency_cm-1": 54, "symmetry": "A", "area_percent_of_strongest": "<1", "kinetic_energy_and_motion": "O 59%, Ag 19%"}, {"frequency_cm-1": 56, "symmetry": "B1", "area_percent_of_strongest": "<1", "kinetic_energy_and_motion": "O 40%, Ag 25%, P 19%"}, {"frequency_cm-1": 58, "symmetry": "B2", "area_percent_of_strongest": 3, "kinetic_energy_and_motion": "O 52%, Ag 28%"}, {"frequency_cm-1": 62, "symmetry": "B3", "area_percent_of_strongest": "<1", "kinetic_energy_and_motion": "Ag 87%"}, {"frequency_cm-1": 64, "symmetry": "B2", "area_percent_of_strongest": "<1", "kinetic_energy_and_motion": "Ag 45%, O 32%"}, {"frequency_cm-1": 66, "symmetry": "A", "area_percent_of_strongest": "<1", "kinetic_energy_and_motion": "Ag 67%, O 23%"}, {"frequency_cm-1": 68, "symmetry": "B1", "area_percent_of_strongest": 1, "kinetic_energy_and_motion": "O 58%, Ag 31%"}, {"frequency_cm-1": 69, "symmetry": "B1", "area_percent_of_strongest": "<1", "kinetic_energy_and_motion": "O 56%, Ag 19%"}, {"frequency_cm-1": 75, "symmetry": "B2", "area_percent_of_strongest": "<1", "kinetic_energy_and_motion": "Ag 58%, O 31%"}, {"frequency_cm-1": 75, "symmetry": "A", "area_percent_of_strongest": "<1", "kinetic_energy_and_motion": "O 36%, Ag 31%, Ta 20%"}, {"frequency_cm-1": 78, "symmetry": "B3", "area_percent_of_strongest": 3, "kinetic_energy_and_motion": "O 48%, Ta 20%, P 19%"}, {"frequency_cm-1": 81, "symmetry": "B1", "area_percent_of_strongest": "<1", "kinetic_energy_and_motion": "Ag 69%, O 19%"}, {"frequency_cm-1": 84, "symmetry": "B2", "area_percent_of_strongest": "<1", "kinetic_energy_and_motion": "O 41%, Ag 39%"}, {"frequency_cm-1": 86, "symmetry": "B3", "area_percent_of_strongest": "<1", "kinetic_energy_and_motion": "O 76%"}, {"frequency_cm-1": 92, "symmetry": "A", "area_percent_of_strongest": "<1", "kinetic_energy_and_motion": "Ag 51%, O 29%"}, {"frequency_cm-1": 95, "symmetry": "B3", "area_percent_of_strongest": "<1", "kinetic_energy_and_motion": "Ag 41%, O 34%"}, {"frequency_cm-1": 98, "symmetry": "B1", "area_percent_of_strongest": "<1", "kinetic_energy_and_motion": "O 63%, Ag 20%"}, {"frequency_cm-1": 101, "symmetry": "B1", "area_percent_of_strongest": "<1", "kinetic_energy_and_motion": "Ag 53%, O 33%"}, {"frequency_cm-1": 101, "symmetry": "B2", "area_percent_of_strongest": "<1", "kinetic_energy_and_motion": "Ag 47%, O 38%"}, {"frequency_cm-1": 108, "symmetry": "A", "area_percent_of_strongest": "<1", "kinetic_energy_and_motion": "O 80%"}, {"frequency_cm-1": 109, "symmetry": "B2", "area_percent_of_strongest": "<1", "kinetic_energy_and_motion": "O 71%, P 15%"}, {"frequency_cm-1": 115, "symmetry": "B2", "area_percent_of_strongest": "<1", "kinetic_energy_and_motion": "O 68%, P 15%"}, {"frequency_cm-1": 115, "symmetry": "B1", "area_percent_of_strongest": "<1", "kinetic_energy_and_motion": "O 78%, P 16%"}, {"frequency_cm-1": 116, "symmetry": "A", "area_percent_of_strongest": 2, "kinetic_energy_and_motion": "O 63%, P 23%"}, {"frequency_cm-1": 116, "symmetry": "B3", "area_percent_of_strongest": "<1", "kinetic_energy_and_motion": "O 68%, P 25%"}, {"frequency_cm-1": 124, "symmetry": "B1", "area_percent_of_strongest": "<1", "kinetic_energy_and_motion": "O 70%, P 21%"}, {"frequency_cm-1": 125, "symmetry": "A", "area_percent_of_strongest": 4, "kinetic_energy_and_motion": "O 69%, P 25%"}, {"frequency_cm-1": 130, "symmetry": "B3", "area_percent_of_strongest": "<1", "kinetic_energy_and_motion": "O 81%"}, {"frequency_cm-1": 131, "symmetry": "A", "area_percent_of_strongest": "<1", "kinetic_energy_and_motion": "O 84%"}, {"frequency_cm-1": 132, "symmetry": "B2", "area_percent_of_strongest": 1, "kinetic_energy_and_motion": "O 65%, P 18%"}, {"frequency_cm-1": 135, "symmetry": "B3", "area_percent_of_strongest": "<1", "kinetic_energy_and_motion": "O 75%"}, {"frequency_cm-1": 139, "symmetry": "A", "area_percent_of_strongest": 2, "kinetic_energy_and_motion": "O 77%, P 18%"}, {"frequency_cm-1": 141, "symmetry": "B2", "area_percent_of_strongest": "<1", "kinetic_energy_and_motion": "O 80%, P 17%"}, {"frequency_cm-1": 148, "symmetry": "B3", "area_percent_of_strongest": "<1", "kinetic_energy_and_motion": "O 58%, Ta 21%, P 21%"}, {"frequency_cm-1": 158, "symmetry": "B1", "area_percent_of_strongest": 2, "kinetic_energy_and_motion": "O 80%"}, {"frequency_cm-1": 164, "symmetry": "B2", "area_percent_of_strongest": "<1", "kinetic_energy_and_motion": "O 82%"}, {"frequency_cm-1": 165, "symmetry": "B1", "area_percent_of_strongest": "<1", "kinetic_energy_and_motion": "O 81%"}, {"frequency_cm-1": 167, "symmetry": "A", "area_percent_of_strongest": "<1", "kinetic_energy_and_motion": "O 65%, P 17%, Ta 17%"}, {"frequency_cm-1": 168, "symmetry": "B2", "area_percent_of_strongest": "<1", "kinetic_energy_and_motion": "O 77%"}, {"frequency_cm-1": 169, "symmetry": "A", "area_percent_of_strongest": 5, "kinetic_energy_and_motion": "O 76%"}, {"frequency_cm-1": 169, "symmetry": "B3", "area_percent_of_strongest": 1, "kinetic_energy_and_motion": "O 84%"}, {"frequency_cm-1": 173, "symmetry": "B1", "area_percent_of_strongest": "<1", "kinetic_energy_and_motion": "O 86%"}, {"frequency_cm-1": 177, "symmetry": "B3", "area_percent_of_strongest": 2, "kinetic_energy_and_motion": "O 86%"}, {"frequency_cm-1": 180, "symmetry": "B2", "area_percent_of_strongest": "<1", "kinetic_energy_and_motion": "O 83%"}, {"frequency_cm-1": 182, "symmetry": "B3", "area_percent_of_strongest": "<1", "kinetic_energy_and_motion": "O 74%"}, {"frequency_cm-1": 187, "symmetry": "B1", "area_percent_of_strongest": "<1", "kinetic_energy_and_motion": "O 73%"}, {"frequency_cm-1": 193, "symmetry": "A", "area_percent_of_strongest": 10, "kinetic_energy_and_motion": "O 68%, Ta 20%"}, {"frequency_cm-1": 197, "symmetry": "A", "area_percent_of_strongest": 4, "kinetic_energy_and_motion": "O 82%"}, {"frequency_cm-1": 201, "symmetry": "B1", "area_percent_of_strongest": "<1", "kinetic_energy_and_motion": "O 65%, Ta 28%"}, {"frequency_cm-1": 201, "symmetry": "B3", "area_percent_of_strongest": 1, "kinetic_energy_and_motion": "O 60%, Ta 30%"}, {"frequency_cm-1": 204, "symmetry": "A", "area_percent_of_strongest": 2, "kinetic_energy_and_motion": "O 73%"}, {"frequency_cm-1": 206, "symmetry": "B3", "area_percent_of_strongest": "<1", "kinetic_energy_and_motion": "O 71%, P 17%"}, {"frequency_cm-1": 206, "symmetry": "B2", "area_percent_of_strongest": "<1", "kinetic_energy_and_motion": "O 65%, Ta 22%"}, {"frequency_cm-1": 207, "symmetry": "B1", "area_percent_of_strongest": "<1", "kinetic_energy_and_motion": "O 78%"}, {"frequency_cm-1": 211, "symmetry": "B1", "area_percent_of_strongest": "<1", "kinetic_energy_and_motion": "O 84%"}, {"frequency_cm-1": 215, "symmetry": "B3", "area_percent_of_strongest": "<1", "kinetic_energy_and_motion": "O 90%"}, {"frequency_cm-1": 218, "symmetry": "B2", "area_percent_of_strongest": 1, "kinetic_energy_and_motion": "O 78%, Ta 16%"}, {"frequency_cm-1": 224, "symmetry": "B2", "area_percent_of_strongest": 3, "kinetic_energy_and_motion": "O 63%, Ta 23%"}, {"frequency_cm-1": 229, "symmetry": "A", "area_percent_of_strongest": "<1", "kinetic_energy_and_motion": "O 73%, Ta 23%"}, {"frequency_cm-1": 238, "symmetry": "B3", "area_percent_of_strongest": "<1", "kinetic_energy_and_motion": "O 83%, Ta 15%"}, {"frequency_cm-1": 240, "symmetry": "B1", "area_percent_of_strongest": "<1", "kinetic_energy_and_motion": "O 75%, Ta 20%"}, {"frequency_cm-1": 250, "symmetry": "A", "area_percent_of_strongest": 4, "kinetic_energy_and_motion": "O 73%, Ta 18%"}, {"frequency_cm-1": 254, "symmetry": "B2", "area_percent_of_strongest": "<1", "kinetic_energy_and_motion": "O 78%"}, {"frequency_cm-1": 254, "symmetry": "B1", "area_percent_of_strongest": "<1", "kinetic_energy_and_motion": "O 75%"}, {"frequency_cm-1": 255, "symmetry": "B3", "area_percent_of_strongest": "<1", "kinetic_energy_and_motion": "O 75%, Ta 17%"}, {"frequency_cm-1": 261, "symmetry": "A", "area_percent_of_strongest": 4, "kinetic_energy_and_motion": "O 80%"}, {"frequency_cm-1": 262, "symmetry": "B2", "area_percent_of_strongest": "<1", "kinetic_energy_and_motion": "O 72%, Ta 18%"}, {"frequency_cm-1": 266, "symmetry": "B1", "area_percent_of_strongest": "<1", "kinetic_energy_and_motion": "O 69%, Ta 20%"}, {"frequency_cm-1": 273, "symmetry": "B3", "area_percent_of_strongest": "<1", "kinetic_energy_and_motion": "O 75%, P 18%"}, {"frequency_cm-1": 280, "symmetry": "A", "area_percent_of_strongest": 1, "kinetic_energy_and_motion": "O 88%"}, {"frequency_cm-1": 283, "symmetry": "B2", "area_percent_of_strongest": "<1", "kinetic_energy_and_motion": "O 81%"}, {"frequency_cm-1": 286, "symmetry": "A", "area_percent_of_strongest": 1, "kinetic_energy_and_motion": "O 80%"}, {"frequency_cm-1": 286, "symmetry": "B2", "area_percent_of_strongest": "<1", "kinetic_energy_and_motion": "O 86%"}, {"frequency_cm-1": 288, "symmetry": "B1", "area_percent_of_strongest": "<1", "kinetic_energy_and_motion": "O 81%"}, {"frequency_cm-1": 291, "symmetry": "B3", "area_percent_of_strongest": "<1", "kinetic_energy_and_motion": "O 89%"}, {"frequency_cm-1": 291, "symmetry": "A", "area_percent_of_strongest": "<1", "kinetic_energy_and_motion": "O 88%"}, {"frequency_cm-1": 294, "symmetry": "B1", "area_percent_of_strongest": "<1", "kinetic_energy_and_motion": "O 83%"}, {"frequency_cm-1": 295, "symmetry": "B2", "area_percent_of_strongest": "<1", "kinetic_energy_and_motion": "O 92%"}, {"frequency_cm-1": 305, "symmetry": "B3", "area_percent_of_strongest": "<1", "kinetic_energy_and_motion": "O 67%, Ta 18%, P 15%"}, {"frequency_cm-1": 306, "symmetry": "B2", "area_percent_of_strongest": "<1", "kinetic_energy_and_motion": "O 88%"}, {"frequency_cm-1": 310, "symmetry": "A", "area_percent_of_strongest": 1, "kinetic_energy_and_motion": "O 85%"}, {"frequency_cm-1": 320, "symmetry": "B2", "area_percent_of_strongest": "<1", "kinetic_energy_and_motion": "O 87%"}, {"frequency_cm-1": 321, "symmetry": "A", "area_percent_of_strongest": "<1", "kinetic_energy_and_motion": "O 87%"}, {"frequency_cm-1": 322, "symmetry": "B3", "area_percent_of_strongest": "<1", "kinetic_energy_and_motion": "O 89%"}, {"frequency_cm-1": 322, "symmetry": "B1", "area_percent_of_strongest": "<1", "kinetic_energy_and_motion": "O 87%"}, {"frequency_cm-1": 326, "symmetry": "B3", "area_percent_of_strongest": "<1", "kinetic_energy_and_motion": "O 81%"}, {"frequency_cm-1": 327, "symmetry": "B1", "area_percent_of_strongest": "<1", "kinetic_energy_and_motion": "O 81%"}, {"frequency_cm-1": 335, "symmetry": "B2", "area_percent_of_strongest": "<1", "kinetic_energy_and_motion": "O 83%, P 16%"}, {"frequency_cm-1": 335, "symmetry": "A", "area_percent_of_strongest": "<1", "kinetic_energy_and_motion": "O 87%"}, {"frequency_cm-1": 343, "symmetry": "B1", "area_percent_of_strongest": "<1", "kinetic_energy_and_motion": "O 87%"}, {"frequency_cm-1": 345, "symmetry": "A", "area_percent_of_strongest": "<1", "kinetic_energy_and_motion": "O 88%"}, {"frequency_cm-1": 347, "symmetry": "B2", "area_percent_of_strongest": 1, "kinetic_energy_and_motion": "O 85%"}, {"frequency_cm-1": 351, "symmetry": "B3", "area_percent_of_strongest": "<1", "kinetic_energy_and_motion": "O 84%"}, {"frequency_cm-1": 368, "symmetry": "B1", "area_percent_of_strongest": "<1", "kinetic_energy_and_motion": "O 87%"}, {"frequency_cm-1": 370, "symmetry": "B3", "area_percent_of_strongest": "<1", "kinetic_energy_and_motion": "O 89%"}, {"frequency_cm-1": 377, "symmetry": "B1", "area_percent_of_strongest": "<1", "kinetic_energy_and_motion": "O 90%"}, {"frequency_cm-1": 378, "symmetry": "B2", "area_percent_of_strongest": "<1", "kinetic_energy_and_motion": "O 87%"}, {"frequency_cm-1": 387, "symmetry": "B3", "area_percent_of_strongest": "<1", "kinetic_energy_and_motion": "O 83%"}, {"frequency_cm-1": 389, "symmetry": "A", "area_percent_of_strongest": 8, "kinetic_energy_and_motion": "O 91%"}, {"frequency_cm-1": 391, "symmetry": "B2", "area_percent_of_strongest": "<1", "kinetic_energy_and_motion": "O 93%"}, {"frequency_cm-1": 392, "symmetry": "B1", "area_percent_of_strongest": "<1", "kinetic_energy_and_motion": "O 88%"}, {"frequency_cm-1": 401, "symmetry": "B3", "area_percent_of_strongest": "<1", "kinetic_energy_and_motion": "O 94%"}, {"frequency_cm-1": 405, "symmetry": "B1", "area_percent_of_strongest": "<1", "kinetic_energy_and_motion": "O 96%"}, {"frequency_cm-1": 407, "symmetry": "A", "area_percent_of_strongest": 3, "kinetic_energy_and_motion": "O 96%"}, {"frequency_cm-1": 408, "symmetry": "B2", "area_percent_of_strongest": 1, "kinetic_energy_and_motion": "O 98%"}, {"frequency_cm-1": 411, "symmetry": "A", "area_percent_of_strongest": "<1", "kinetic_energy_and_motion": "O 82%, P 17%"}, {"frequency_cm-1": 415, "symmetry": "B3", "area_percent_of_strongest": "<1", "kinetic_energy_and_motion": "O 82%, P 17%"}, {"frequency_cm-1": 425, "symmetry": "A", "area_percent_of_strongest": "<1", "kinetic_energy_and_motion": "O 90%"}, {"frequency_cm-1": 430, "symmetry": "B3", "area_percent_of_strongest": "<1", "kinetic_energy_and_motion": "O 90%"}, {"frequency_cm-1": 442, "symmetry": "B1", "area_percent_of_strongest": "<1", "kinetic_energy_and_motion": "O 86%"}, {"frequency_cm-1": 444, "symmetry": "B2", "area_percent_of_strongest": "<1", "kinetic_energy_and_motion": "O 83%, P 16%"}, {"frequency_cm-1": 448, "symmetry": "B3", "area_percent_of_strongest": "<1", "kinetic_energy_and_motion": "O 72%, P 28%"}, {"frequency_cm-1": 449, "symmetry": "B2", "area_percent_of_strongest": "<1", "kinetic_energy_and_motion": "O 91%"}, {"frequency_cm-1": 450, "symmetry": "A", "area_percent_of_strongest": "<1", "kinetic_energy_and_motion": "O 83%, P 16%"}, {"frequency_cm-1": 452, "symmetry": "B1", "area_percent_of_strongest": "<1", "kinetic_energy_and_motion": "O 87%"}, {"frequency_cm-1": 453, "symmetry": "A", "area_percent_of_strongest": 2, "kinetic_energy_and_motion": "O 78%, P 21%"}, {"frequency_cm-1": 458, "symmetry": "B3", "area_percent_of_strongest": "<1", "kinetic_energy_and_motion": "O 92%"}, {"frequency_cm-1": 476, "symmetry": "B1", "area_percent_of_strongest": "<1", "kinetic_energy_and_motion": "O 69%, P 31%"}, {"frequency_cm-1": 480, "symmetry": "B2", "area_percent_of_strongest": "<1", "kinetic_energy_and_motion": "O 64%, P 35%"}, {"frequency_cm-1": 485, "symmetry": "A", "area_percent_of_strongest": "<1", "kinetic_energy_and_motion": "O 66%, P 33%"}, {"frequency_cm-1": 490, "symmetry": "B3", "area_percent_of_strongest": "<1", "kinetic_energy_and_motion": "O 65%, P 35%"}, {"frequency_cm-1": 495, "symmetry": "B1", "area_percent_of_strongest": "<1", "kinetic_energy_and_motion": "O 70%, P 30%"}, {"frequency_cm-1": 495, "symmetry": "B2", "area_percent_of_strongest": "<1", "kinetic_energy_and_motion": "O 67%, P 32%"}, {"frequency_cm-1": 510, "symmetry": "A", "area_percent_of_strongest": "<1", "kinetic_energy_and_motion": "O 60%, P 40%"}, {"frequency_cm-1": 511, "symmetry": "B2", "area_percent_of_strongest": "<1", "kinetic_energy_and_motion": "O 68%, P 32%"}, {"frequency_cm-1": 511, "symmetry": "B1", "area_percent_of_strongest": "<1", "kinetic_energy_and_motion": "O 63%, P 35%"}, {"frequency_cm-1": 513, "symmetry": "B3", "area_percent_of_strongest": "<1", "kinetic_energy_and_motion": "O 69%, P 31%"}, {"frequency_cm-1": 540, "symmetry": "A", "area_percent_of_strongest": "<1", "kinetic_energy_and_motion": "O 67%, P 30%"}, {"frequency_cm-1": 542, "symmetry": "B2", "area_percent_of_strongest": "<1", "kinetic_energy_and_motion": "O 60%, P 35%"}, {"frequency_cm-1": 543, "symmetry": "B1", "area_percent_of_strongest": "<1", "kinetic_energy_and_motion": "O 55%, P 40%"}, {"frequency_cm-1": 543, "symmetry": "B3", "area_percent_of_strongest": "<1", "kinetic_energy_and_motion": "O 56%, P 39%"}, {"frequency_cm-1": 550, "symmetry": "A", "area_percent_of_strongest": 3, "kinetic_energy_and_motion": "O 64%, P 35%"}, {"frequency_cm-1": 550, "symmetry": "B3", "area_percent_of_strongest": "<1", "kinetic_energy_and_motion": "O 65%, P 33%"}, {"frequency_cm-1": 563, "symmetry": "B1", "area_percent_of_strongest": "<1", "kinetic_energy_and_motion": "O 67%, P 32%"}, {"frequency_cm-1": 566, "symmetry": "A", "area_percent_of_strongest": "<1", "kinetic_energy_and_motion": "O 64%, P 33%"}, {"frequency_cm-1": 567, "symmetry": "B3", "area_percent_of_strongest": "<1", "kinetic_energy_and_motion": "O 66%, P 32%"}, {"frequency_cm-1": 568, "symmetry": "B2", "area_percent_of_strongest": "<1", "kinetic_energy_and_motion": "O 68%, P 32%"}, {"frequency_cm-1": 580, "symmetry": "B1", "area_percent_of_strongest": "<1", "kinetic_energy_and_motion": "O 61%, P 36%"}, {"frequency_cm-1": 581, "symmetry": "B2", "area_percent_of_strongest": "<1", "kinetic_energy_and_motion": "O 59%, P 40%"}, {"frequency_cm-1": 584, "symmetry": "B3", "area_percent_of_strongest": "<1", "kinetic_energy_and_motion": "O 58%, P 40%"}, {"frequency_cm-1": 585, "symmetry": "B1", "area_percent_of_strongest": "<1", "kinetic_energy_and_motion": "O 67%, P 32%"}, {"frequency_cm-1": 588, "symmetry": "A", "area_percent_of_strongest": 3, "kinetic_energy_and_motion": "O 52%, P 43%"}, {"frequency_cm-1": 590, "symmetry": "B2", "area_percent_of_strongest": "<1", "kinetic_energy_and_motion": "O 60%, P 36%"}, {"frequency_cm-1": 592, "symmetry": "B2", "area_percent_of_strongest": "<1", "kinetic_energy_and_motion": "O 58%, P 39%"}, {"frequency_cm-1": 592, "symmetry": "A", "area_percent_of_strongest": "<1", "kinetic_energy_and_motion": "O 60%, P 38%"}, {"frequency_cm-1": 593, "symmetry": "B1", "area_percent_of_strongest": "<1", "kinetic_energy_and_motion": "O 54%, P 43%"}, {"frequency_cm-1": 597, "symmetry": "B3", "area_percent_of_strongest": "<1", "kinetic_energy_and_motion": "O 56%, P 41%"}, {"frequency_cm-1": 618, "symmetry": "A", "area_percent_of_strongest": "<1", "kinetic_energy_and_motion": "O 57%, P 39%"}, {"frequency_cm-1": 619, "symmetry": "B2", "area_percent_of_strongest": "<1", "kinetic_energy_and_motion": "O 57%, P 39%"}, {"frequency_cm-1": 620, "symmetry": "B1", "area_percent_of_strongest": "<1", "kinetic_energy_and_motion": "O 59%, P 38%"}, {"frequency_cm-1": 624, "symmetry": "B3", "area_percent_of_strongest": "<1", "kinetic_energy_and_motion": "O 60%, P 37%"}, {"frequency_cm-1": 681, "symmetry": "A", "area_percent_of_strongest": 4, "kinetic_energy_and_motion": "O 52%, P 48%"}, {"frequency_cm-1": 681, "symmetry": "B3", "area_percent_of_strongest": "<1", "kinetic_energy_and_motion": "O 51%, P 48%"}, {"frequency_cm-1": 705, "symmetry": "B1", "area_percent_of_strongest": "<1", "kinetic_energy_and_motion": "P 66%, O 33%"}, {"frequency_cm-1": 709, "symmetry": "B2", "area_percent_of_strongest": "<1", "kinetic_energy_and_motion": "P 66%, O 33%"}, {"frequency_cm-1": 730, "symmetry": "B2", "area_percent_of_strongest": "<1", "kinetic_energy_and_motion": "P 64%, O 36%"}, {"frequency_cm-1": 730, "symmetry": "A", "area_percent_of_strongest": "<1", "kinetic_energy_and_motion": "P 64%, O 36%"}, {"frequency_cm-1": 731, "symmetry": "B2", "area_percent_of_strongest": "<1", "kinetic_energy_and_motion": "P 53%, O 47%"}, {"frequency_cm-1": 732, "symmetry": "B1", "area_percent_of_strongest": "<1", "kinetic_energy_and_motion": "P 53%, O 46%"}, {"frequency_cm-1": 740, "symmetry": "B1", "area_percent_of_strongest": "<1", "kinetic_energy_and_motion": "P 62%, O 38%"}, {"frequency_cm-1": 742, "symmetry": "B3", "area_percent_of_strongest": "<1", "kinetic_energy_and_motion": "P 62%, O 37%"}, {"frequency_cm-1": 790, "symmetry": "A", "area_percent_of_strongest": "<1", "kinetic_energy_and_motion": "P 77%, O 23%; stretches P–O"}, {"frequency_cm-1": 790, "symmetry": "B3", "area_percent_of_strongest": "<1", "kinetic_energy_and_motion": "P 77%, O 23%; stretches P–O"}, {"frequency_cm-1": 911, "symmetry": "A", "area_percent_of_strongest": "<1", "kinetic_energy_and_motion": "O 83%, P 17%; stretches P–O"}, {"frequency_cm-1": 912, "symmetry": "B2", "area_percent_of_strongest": 1, "kinetic_energy_and_motion": "O 83%, P 17%; stretches P–O"}, {"frequency_cm-1": 914, "symmetry": "B3", "area_percent_of_strongest": 1, "kinetic_energy_and_motion": "O 85%; stretches P–O"}, {"frequency_cm-1": 914, "symmetry": "A", "area_percent_of_strongest": "<1", "kinetic_energy_and_motion": "O 86%; stretches P–O"}, {"frequency_cm-1": 915, "symmetry": "B3", "area_percent_of_strongest": 1, "kinetic_energy_and_motion": "O 83%, P 17%; stretches P–O"}, {"frequency_cm-1": 915, "symmetry": "B1", "area_percent_of_strongest": "<1", "kinetic_energy_and_motion": "O 82%, P 18%; stretches P–O"}, {"frequency_cm-1": 935, "symmetry": "B3", "area_percent_of_strongest": "<1", "kinetic_energy_and_motion": "O 68%, P 31%; stretches P–O"}, {"frequency_cm-1": 935, "symmetry": "B1", "area_percent_of_strongest": "<1", "kinetic_energy_and_motion": "O 69%, P 31%; stretches P–O"}, {"frequency_cm-1": 936, "symmetry": "A", "area_percent_of_strongest": "<1", "kinetic_energy_and_motion": "O 69%, P 31%; stretches P–O"}, {"frequency_cm-1": 936, "symmetry": "B2", "area_percent_of_strongest": "<1", "kinetic_energy_and_motion": "O 68%, P 32%; stretches P–O"}, {"frequency_cm-1": 954, "symmetry": "A", "area_percent_of_strongest": 7, "kinetic_energy_and_motion": "O 74%, P 26%; stretches P–O"}, {"frequency_cm-1": 954, "symmetry": "B2", "area_percent_of_strongest": "<1", "kinetic_energy_and_motion": "O 74%, P 26%; stretches P–O"}, {"frequency_cm-1": 960, "symmetry": "B1", "area_percent_of_strongest": "<1", "kinetic_energy_and_motion": "O 73%, P 27%; stretches P–O"}, {"frequency_cm-1": 974, "symmetry": "B2", "area_percent_of_strongest": 4, "kinetic_energy_and_motion": "O 76%, P 24%; stretches P–O"}, {"frequency_cm-1": 975, "symmetry": "B1", "area_percent_of_strongest": 1, "kinetic_energy_and_motion": "O 76%, P 24%; stretches P–O"}, {"frequency_cm-1": 984, "symmetry": "B3", "area_percent_of_strongest": 2, "kinetic_energy_and_motion": "O 74%, P 26%; stretches P–O"}, {"frequency_cm-1": 985, "symmetry": "A", "area_percent_of_strongest": "<1", "kinetic_energy_and_motion": "O 74%, P 26%; stretches P–O"}, {"frequency_cm-1": 1036, "symmetry": "B2", "area_percent_of_strongest": "<1", "kinetic_energy_and_motion": "O 74%, P 26%; stretches P–O"}, {"frequency_cm-1": 1065, "symmetry": "B3", "area_percent_of_strongest": "<1", "kinetic_energy_and_motion": "O 75%, P 25%; stretches P–O"}, {"frequency_cm-1": 1080, "symmetry": "A", "area_percent_of_strongest": 3, "kinetic_energy_and_motion": "O 81%, P 19%; stretches P–O"}, {"frequency_cm-1": 1085, "symmetry": "B1", "area_percent_of_strongest": "<1", "kinetic_energy_and_motion": "O 84%, P 16%; stretches P–O"}, {"frequency_cm-1": 1088, "symmetry": "B1", "area_percent_of_strongest": "<1", "kinetic_energy_and_motion": "O 86%; stretches P–O"}, {"frequency_cm-1": 1092, "symmetry": "B2", "area_percent_of_strongest": "<1", "kinetic_energy_and_motion": "O 86%; stretches P–O"}, {"frequency_cm-1": 1092, "symmetry": "B3", "area_percent_of_strongest": "<1", "kinetic_energy_and_motion": "O 99%; stretches P–O"}, {"frequency_cm-1": 1093, "symmetry": "A", "area_percent_of_strongest": "<1", "kinetic_energy_and_motion": "O 97%; stretches P–O"}, {"frequency_cm-1": 1099, "symmetry": "A", "area_percent_of_strongest": "<1", "kinetic_energy_and_motion": "O 96%; stretches P–O"}, {"frequency_cm-1": 1099, "symmetry": "B2", "area_percent_of_strongest": "<1", "kinetic_energy_and_motion": "O 96%; stretches P–O"}, {"frequency_cm-1": 1099, "symmetry": "B3", "area_percent_of_strongest": "<1", "kinetic_energy_and_motion": "O 95%; stretches P–O"}, {"frequency_cm-1": 1102, "symmetry": "B1", "area_percent_of_strongest": "<1", "kinetic_energy_and_motion": "O 94%; stretches P–O"}, {"frequency_cm-1": 1109, "symmetry": "B2", "area_percent_of_strongest": "<1", "kinetic_energy_and_motion": "O 87%; stretches P–O"}, {"frequency_cm-1": 1110, "symmetry": "B1", "area_percent_of_strongest": "<1", "kinetic_energy_and_motion": "O 89%; stretches P–O"}, {"frequency_cm-1": 1117, "symmetry": "B3", "area_percent_of_strongest": "<1", "kinetic_energy_and_motion": "O 87%; stretches P–O"}, {"frequency_cm-1": 1166, "symmetry": "B2", "area_percent_of_strongest": "<1", "kinetic_energy_and_motion": "O 86%; stretches P–O"}, {"frequency_cm-1": 1175, "symmetry": "A", "area_percent_of_strongest": 3, "kinetic_energy_and_motion": "O 84%, P 16%; stretches P–O"}, {"frequency_cm-1": 1199, "symmetry": "B1", "area_percent_of_strongest": "<1", "kinetic_energy_and_motion": "O 77%, P 23%; stretches P–O"}, {"frequency_cm-1": 1213, "symmetry": "B3", "area_percent_of_strongest": "<1", "kinetic_energy_and_motion": "O 77%, P 23%; stretches P–O"}, {"frequency_cm-1": 1249, "symmetry": "A", "area_percent_of_strongest": 5, "kinetic_energy_and_motion": "O 59%, P 41%; stretches P–O"}, {"frequency_cm-1": 1250, "symmetry": "B1", "area_percent_of_strongest": "<1", "kinetic_energy_and_motion": "O 59%, P 41%; stretches P–O"}, {"frequency_cm-1": 1250, "symmetry": "B3", "area_percent_of_strongest": "<1", "kinetic_energy_and_motion": "O 58%, P 42%; stretches P–O"}, {"frequency_cm-1": 1257, "symmetry": "B2", "area_percent_of_strongest": "<1", "kinetic_energy_and_motion": "O 59%, P 41%; stretches P–O"}, {"frequency_cm-1": 1270, "symmetry": "A", "area_percent_of_strongest": "<1", "kinetic_energy_and_motion": "O 58%, P 42%; stretches P–O"}, {"frequency_cm-1": 1271, "symmetry": "B3", "area_percent_of_strongest": "<1", "kinetic_energy_and_motion": "O 58%, P 42%; stretches P–O"}, {"frequency_cm-1": 1273, "symmetry": "B2", "area_percent_of_strongest": "<1", "kinetic_energy_and_motion": "O 59%, P 41%; stretches P–O"}, {"frequency_cm-1": 1278, "symmetry": "B1", "area_percent_of_strongest": "<1", "kinetic_energy_and_motion": "O 59%, P 41%; stretches P–O"}, {"frequency_cm-1": 1287, "symmetry": "B1", "area_percent_of_strongest": "<1", "kinetic_energy_and_motion": "O 59%, P 41%; stretches P–O"}, {"frequency_cm-1": 1288, "symmetry": "A", "area_percent_of_strongest": 2, "kinetic_energy_and_motion": "O 59%, P 41%; stretches P–O"}, {"frequency_cm-1": 1290, "symmetry": "B2", "area_percent_of_strongest": "<1", "kinetic_energy_and_motion": "O 58%, P 42%; stretches P–O"}, {"frequency_cm-1": 1298, "symmetry": "B1", "area_percent_of_strongest": "<1", "kinetic_energy_and_motion": "O 59%, P 41%; stretches P–O"}, {"frequency_cm-1": 1302, "symmetry": "B3", "area_percent_of_strongest": "<1", "kinetic_energy_and_motion": "O 59%, P 41%; stretches P–O"}, {"frequency_cm-1": 1329, "symmetry": "B2", "area_percent_of_strongest": "<1", "kinetic_energy_and_motion": "O 58%, P 42%; stretches P–O"}, {"frequency_cm-1": 1335, "symmetry": "B3", "area_percent_of_strongest": "<1", "kinetic_energy_and_motion": "O 57%, P 43%; stretches P–O"}, {"frequency_cm-1": 1336, "symmetry": "A", "area_percent_of_strongest": 100, "kinetic_energy_and_motion": "O 58%, P 42%; stretches P–O"}], "optical_modes_by_where_symmetry_allows_them": {"Raman": "57A", "Raman and infrared": "56B1 + 56B2 + 56B3"}, "mean_electronic_permittivity": 3.02}, "structure": {"cell": {"a": 7.098, "b": 8.304, "c": 17.458}, "sites": [["Ag", "4a", 0.2084, 0.2131, 0.4794], ["Ta", "4a", 0.2293, 0.777, 0.7144], ["P", "4a", 0.0651, 0.808, 0.4249], ["P", "4a", 0.0866, 0.3975, 0.9246], ["P", "4a", 0.0993, 0.4002, 0.6611], ["P", "4a", 0.0995, 0.8465, 0.1711], ["O", "4a", 0.0066, 0.2805, 0.9893], ["O", "4a", 0.0147, 0.8413, 0.6476], ["O", "4a", 0.0733, 0.5694, 0.9426], ["O", "4a", 0.0766, 0.3008, 0.2818], ["O", "4a", 0.0708, 0.8527, 0.0878], ["O", "4a", 0.0825, 0.8274, 0.8043], ["O", "4a", 0.1063, 0.2673, 0.1239], ["O", "4a", 0.1073, 0.4109, 0.5775], ["O", "4a", 0.1301, 0.5595, 0.7053], ["O", "4a", 0.1593, 0.9622, 0.4118], ["O", "4a", 0.1749, 0.0024, 0.2085], ["O", "4a", 0.1995, 0.6556, 0.4149], ["O", "4a", 0.2426, 0.7118, 0.1989]], "relaxed_in": "r²SCAN", "starting_structure": "a measured one from the Crystallography Open Database"}, "ground_state": {"method": "r²SCAN", "program": "dft", "energy_above_hull_meV_per_atom": 0, "magnetic_order": "none"}, "notes_on_the_results": {"notes": ["Its lines under 50 cm⁻¹ aren't counted among the strongest, in the shares or in the efficiencies. They lie close to the laser's own line, and their areas go nearly as the inverse square of an unsure frequency. As calculated, and in percent of the strongest line above 50 cm⁻¹, those areas are 2 at 22, 5 at 28, under 1 at 34, under 1 at 35, 3 at 36, under 1 at 43, 1 at 43, 3 at 48 and under 1 at 48 cm⁻¹.", "In the vibration at 1336 cm⁻¹, with the largest move of an atom taken as 0.1 Å, the first-order changes of length include −0.07 to +0.17 Å for P–O (1.46 to 1.60 Å long, and changing most at 1.46), +0.03 to +0.04 Å for Ta–O (1.92 to 2.00 Å long) and −0.07 to −0.04 Å for Ag–O (2.42 to 2.70 Å long, and changing most at 2.48).", "For the three strongest lines above 50 cm⁻¹, the sites with at least 15% of the kinetic energy are: O8 (21%) and P3 (19%) in the A line at 1336 cm⁻¹; Ta (20%), O8 (20%) and O9 (15%) in the A line at 193 cm⁻¹; O4 (21%) and O6 (18%) in the A line at 389 cm⁻¹. An element's sites are numbered in the structure's order.", "With a least direct gap of only 2.36 eV in r²SCAN, the Raman strengths are rough, and in our test a gap of 1.2 eV gave ZnO the wrong strongest line. They grow fast as a gap narrows, so any error in the gap shows in them, and a laser of 2.33 eV that is near the real gap, or above it, gives other strengths, by resonance.", "The remaining notes are on the crystal's structure and ground state.", "The ground state's band edges weren't searched for again with spin–orbit coupling, so its gap with that may be too wide."]}, "run_times": {"this_property": ["r²SCAN DFPT Γ-point phonons, permittivity and Born charges with their ground state (76 atoms, 18 k-points, further k-points of its own for the field's response): 22 s on one H100 GPU.", "r²SCAN DFPT Raman tensors and χ⁽²⁾ with their ground state (76 atoms, 24 k-points, further k-points of its own for the field's response): 19 min on 16 vCPUs (Intel Xeon).", "Together these used 5.2 vCPU-hours and 22 s of an H100."]}}